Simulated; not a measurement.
{"series": "Wet etching of Si(C(CH₃)₃)(CH₃)₂–OSiH₃, with 3 further water molecules", "what_changes": "the etchant", "about": "These values are gathered from the members' own records, and the series may have further members that aren't given here. A pair of members is compared in the methods that have both. The methods disagree on it if two put it in opposite orders, each by more than any stated margin, and it's otherwise too close to tell if one is within that margin. Signs are counted likewise. A percentage is null where the mean size is within the margin. Agreement between methods doesn't show that they're right.", "quantities": [{"quantity": "the free-energy barrier at 25 °C, in kJ/mol, as the largest rise from the separate reactants, their complex or an intermediate", "methods_and_checks": ["Each cluster is a free molecule, whose name gives the bond that breaks after a dash, or as atoms 1 and 2 of its SMILES, and one step's rate isn't a film's etch rate. The functionals' values are def2-TZVPD single points by PySCF 2.15.1, in SMD water unless another continuum is named, on B3LYP-D4's structures, which a learned potential proposed, and with B3LYP-D4's vibrations. Any CCSD(T) is Psi4 1.11's DLPNO, with MP2's correction to the basis limit and ωB97M-V's solvation. The separate reactants are the cluster alone, and the etchant with its waters, each at 1 mol/L but for water, which is pure. Every method's barrier is along the path whose top is the lowest found by ωB97M-V, though it may start from a minimum beside that path, and every method's highest free energy is on that same path, which needn't be the lowest by the other methods. These calculations missed their check against measurements. ωB97M-V's barriers are 13 kJ/mol (17%) off on average for molecules in water, and order 49 of 53 clearly different pairs rightly, but its differences are about as far off as the measured ones are large. Against films' etch rates it's 27 kJ/mol (30%) off for Si, Ge and their compounds, and 44 (54%) too low for metals' oxides. It orders only 24 of 35 clear pairs of films rightly, and wrongly makes nitride faster than silica in dilute HF, and Ge slower than Si in H₂O₂.", {"for": ["OH⁻", "H₃O⁺ (hydrolysis)", "water, helped by H₃PO₄"], "about": "Water's own path also runs in such a bath, so a barrier above water's doesn't mean that this etchant slows the step."}, {"for": ["H₃O⁺ (hydrolysis)"], "about": "H₃O⁺ has to stay beside the bond, and one of its own few waters attacks, so its barrier is probably higher than in a bath. "}, {"for": ["HF with H₃O⁺"], "about": "The etchant's parts start together, and the cost of bringing them together from a dilute bath is left out."}], "members": [{"member": "water", "note": "Direct.", "ωB97M-V": 159.5, "PBE0-D3(BJ)": 159.4, "r²SCAN-D4": 151.2, "LC-ωPBE-D3(BJ)": 164.1, "ωB97M-V in C-PCM": 172.8}, {"member": "OH⁻", "note": "Associative.", "ωB97M-V": 86.5, "PBE0-D3(BJ)": 99.0, "r²SCAN-D4": 90.5, "LC-ωPBE-D3(BJ)": 100.5, "ωB97M-V in C-PCM": 87.6}, {"member": "H₃O⁺ (hydrolysis)", "note": "Direct.", "PBE0-D3(BJ)": 116.7, "r²SCAN-D4": 117.7, "LC-ωPBE-D3(BJ)": 114.7, "ωB97M-V in C-PCM": 112.4}, {"member": "HF", "note": "Direct.", "ωB97M-V": 118.4, "PBE0-D3(BJ)": 123.9, "r²SCAN-D4": 112.4, "LC-ωPBE-D3(BJ)": 124.2, "ωB97M-V in C-PCM": 132.3}, {"member": "F⁻", "note": "Associative.", "ωB97M-V": 106.1, "PBE0-D3(BJ)": 116.1, "r²SCAN-D4": 105.3, "LC-ωPBE-D3(BJ)": 121.7, "ωB97M-V in C-PCM": 104.3}, {"member": "HF₂⁻", "note": "Direct.", "ωB97M-V": 106.9, "PBE0-D3(BJ)": 117.6, "r²SCAN-D4": 107.9, "LC-ωPBE-D3(BJ)": 117.6, "ωB97M-V in C-PCM": 117.4}, {"member": "HF with H₃O⁺", "note": "Direct. Its zero leaves out the coming together of HF and H₃O⁺ from a dilute bath, whose free energy is +21 kJ/mol by ωB97M-V at 1 mol/L, from three waters round each.", "ωB97M-V": 99.3, "PBE0-D3(BJ)": 111.6, "r²SCAN-D4": 107.7, "LC-ωPBE-D3(BJ)": 108.6, "ωB97M-V in C-PCM": 102.8}, {"member": "H₃PO₄", "note": "Direct.", "ωB97M-V": 127.9, "PBE0-D3(BJ)": 134.0, "r²SCAN-D4": 132.3, "LC-ωPBE-D3(BJ)": 131.5, "ωB97M-V in C-PCM": 136.5}, {"member": "water, helped by H₃PO₄", "note": "Direct.", "ωB97M-V": 119.2, "PBE0-D3(BJ)": 126.7, "r²SCAN-D4": 124.0, "LC-ωPBE-D3(BJ)": 124.6, "ωB97M-V in C-PCM": 131.2}]}, {"quantity": "the path's highest free energy above the separate reactants at 25 °C, in kJ/mol", "methods_and_checks": ["Each cluster is a free molecule, whose name gives the bond that breaks after a dash, or as atoms 1 and 2 of its SMILES, and one step's rate isn't a film's etch rate. The functionals' values are def2-TZVPD single points by PySCF 2.15.1, in SMD water unless another continuum is named, on B3LYP-D4's structures, which a learned potential proposed, and with B3LYP-D4's vibrations. Any CCSD(T) is Psi4 1.11's DLPNO, with MP2's correction to the basis limit and ωB97M-V's solvation. The separate reactants are the cluster alone, and the etchant with its waters, each at 1 mol/L but for water, which is pure. Every method's barrier is along the path whose top is the lowest found by ωB97M-V, though it may start from a minimum beside that path, and every method's highest free energy is on that same path, which needn't be the lowest by the other methods. These calculations missed their check against measurements. ωB97M-V's barriers are 13 kJ/mol (17%) off on average for molecules in water, and order 49 of 53 clearly different pairs rightly, but its differences are about as far off as the measured ones are large. Against films' etch rates it's 27 kJ/mol (30%) off for Si, Ge and their compounds, and 44 (54%) too low for metals' oxides. It orders only 24 of 35 clear pairs of films rightly, and wrongly makes nitride faster than silica in dilute HF, and Ge slower than Si in H₂O₂.", {"for": ["OH⁻", "H₃O⁺ (hydrolysis)", "water, helped by H₃PO₄"], "about": "Water's own path also runs in such a bath, so a barrier above water's doesn't mean that this etchant slows the step."}, {"for": ["H₃O⁺ (hydrolysis)"], "about": "H₃O⁺ has to stay beside the bond, and one of its own few waters attacks, so its barrier is probably higher than in a bath. "}, {"for": ["HF with H₃O⁺"], "about": "The etchant's parts start together, and the cost of bringing them together from a dilute bath is left out."}], "members": [{"member": "water", "ωB97M-V": 159.5, "PBE0-D3(BJ)": 159.4, "r²SCAN-D4": 151.2, "LC-ωPBE-D3(BJ)": 164.1, "ωB97M-V in C-PCM": 172.8}, {"member": "OH⁻", "ωB97M-V": 86.5, "PBE0-D3(BJ)": 99.0, "r²SCAN-D4": 90.5, "LC-ωPBE-D3(BJ)": 100.5, "ωB97M-V in C-PCM": 87.6}, {"member": "H₃O⁺ (hydrolysis)", "PBE0-D3(BJ)": 116.7, "r²SCAN-D4": 117.7, "LC-ωPBE-D3(BJ)": 114.7, "ωB97M-V in C-PCM": 112.4}, {"member": "HF", "ωB97M-V": 118.4, "PBE0-D3(BJ)": 123.9, "r²SCAN-D4": 112.4, "LC-ωPBE-D3(BJ)": 124.2, "ωB97M-V in C-PCM": 132.3}, {"member": "F⁻", "ωB97M-V": 106.1, "PBE0-D3(BJ)": 116.1, "r²SCAN-D4": 105.3, "LC-ωPBE-D3(BJ)": 121.7, "ωB97M-V in C-PCM": 104.3}, {"member": "HF₂⁻", "ωB97M-V": 106.9, "PBE0-D3(BJ)": 117.6, "r²SCAN-D4": 107.9, "LC-ωPBE-D3(BJ)": 117.6, "ωB97M-V in C-PCM": 117.4}, {"member": "HF with H₃O⁺", "ωB97M-V": 99.3, "PBE0-D3(BJ)": 111.6, "r²SCAN-D4": 107.7, "LC-ωPBE-D3(BJ)": 108.6, "ωB97M-V in C-PCM": 102.8}, {"member": "H₃PO₄", "ωB97M-V": 127.9, "PBE0-D3(BJ)": 134.0, "r²SCAN-D4": 132.3, "LC-ωPBE-D3(BJ)": 131.5, "ωB97M-V in C-PCM": 136.5}, {"member": "water, helped by H₃PO₄", "ωB97M-V": 119.2, "PBE0-D3(BJ)": 126.7, "r²SCAN-D4": 124.0, "LC-ωPBE-D3(BJ)": 124.6, "ωB97M-V in C-PCM": 131.2}]}, {"quantity": "the free energy of the whole reaction with the neutral reagent, between separate molecules with no explicit water at 25 °C, in kJ/mol", "methods_and_checks": ["Each cluster is a free molecule, whose name gives the bond that breaks after a dash, or as atoms 1 and 2 of its SMILES, and one step's rate isn't a film's etch rate. The functionals' values are def2-TZVPD single points by PySCF 2.15.1, in SMD water unless another continuum is named, on B3LYP-D4's structures, which a learned potential proposed, and with B3LYP-D4's vibrations. Any CCSD(T) is Psi4 1.11's DLPNO, with MP2's correction to the basis limit and ωB97M-V's solvation. The separate reactants are the cluster alone, and the etchant with its waters, each at 1 mol/L but for water, which is pure.", {"for": ["HF"], "about": "Against the NBS tables (Wagman et al., J. Phys. Chem. Ref. Data 11, Suppl. 2, 1982), ωB97M-V in SMD hydrates a lone HF 14 kJ/mol (43%) too weakly, and a water 4 kJ/mol (16%) too strongly, which by itself makes the side with HF too high."}], "members": [{"member": "water", "ωB97M-V": 8.1, "PBE0-D3(BJ)": 9.0, "r²SCAN-D4": 7.3, "LC-ωPBE-D3(BJ)": 11.3, "CCSD(T)": 9.4, "ωB97M-V in C-PCM": 8.9}, {"member": "HF", "ωB97M-V": -36.7, "PBE0-D3(BJ)": -34.2, "r²SCAN-D4": -39.7, "LC-ωPBE-D3(BJ)": -32.7, "CCSD(T)": -34.8, "ωB97M-V in C-PCM": -33.5}, {"member": "H₃PO₄", "ωB97M-V": -1.8, "PBE0-D3(BJ)": -2.3, "r²SCAN-D4": -0.3, "LC-ωPBE-D3(BJ)": -3.5, "CCSD(T)": -0.9, "ωB97M-V in C-PCM": 4.2}], "agreement": {"margin": 4.0, "all methods": {"on_each_member's_sign": {"agree": 2, "disagree": 0, "too_close_to_tell": 1}, "on_each_pair's_order": {"agree": 3, "disagree": 0}}, "PBE0-D3(BJ) against ωB97M-V": {"on_each_member's_sign": {"agree": 2, "disagree": 0, "too_close_to_tell": 1}, "on_each_pair's_order": {"agree": 3, "disagree": 0}, "mean_difference": 0.967, "mean_absolute_difference_as_percent_of_the_mean_size": 8.4, "mean_absolute_difference_in_changes_between_members_as_percent_of_their_mean_size": 6.7}, "r²SCAN-D4 against ωB97M-V": {"on_each_member's_sign": {"agree": 2, "disagree": 0, "too_close_to_tell": 1}, "on_each_pair's_order": {"agree": 3, "disagree": 0}, "mean_difference": -0.767, "mean_absolute_difference_as_percent_of_the_mean_size": 11.4, "mean_absolute_difference_in_changes_between_members_as_percent_of_their_mean_size": 10.0}, "LC-ωPBE-D3(BJ) against ωB97M-V": {"on_each_member's_sign": {"agree": 2, "disagree": 0, "too_close_to_tell": 1}, "on_each_pair's_order": {"agree": 3, "disagree": 0}, "mean_difference": 1.83, "mean_absolute_difference_as_percent_of_the_mean_size": 19.1, "mean_absolute_difference_in_changes_between_members_as_percent_of_their_mean_size": 12.7}, "CCSD(T) against ωB97M-V": {"on_each_member's_sign": {"agree": 2, "disagree": 0, "too_close_to_tell": 1}, "on_each_pair's_order": {"agree": 3, "disagree": 0}, "mean_difference": 1.37, "mean_absolute_difference_as_percent_of_the_mean_size": 8.8, "mean_absolute_difference_in_changes_between_members_as_percent_of_their_mean_size": 2.2}, "ωB97M-V in C-PCM against ωB97M-V": {"on_each_member's_sign": {"agree": 2, "disagree": 0, "too_close_to_tell": 1}, "on_each_pair's_order": {"agree": 3, "disagree": 0}, "mean_difference": 3.33, "mean_absolute_difference_as_percent_of_the_mean_size": 21.5, "mean_absolute_difference_in_changes_between_members_as_percent_of_their_mean_size": 11.6}}}]}